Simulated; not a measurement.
{"formula": "MnF5", "space_group": "Pbcm", "property": "electric field gradients and quadrupole couplings", "method": {"name": "r²SCAN+U+rVV10 (U = 1.7 eV on Mn)", "program": "dft", "known_error": "In our tests on 74 crystals, none a known magnet or with a U, 83 quadrupole couplings lay typically 10% from the measured ones, but small ones can be far off, and in four salts with nearly degenerate d orbitals Fe's Mössbauer splittings were mostly 1.6 to 3 times too large."}, "notes": ["The gradients are for atoms at rest. Vzz is the tensor's principal value of largest size. A coupling is the size of eQVzz/h, for the isotope's tabulated quadrupole moment Q (Stone, IAEA, INDC(NDS)-0833, 2021). A site's number counts its element's sites in the structure's order.", "The gradients are those of the magnetic state, whose order, uneven filling of the orbitals or slight distortion can give a site a gradient or an asymmetry that the structure's symmetry forbids. Where it makes a site's atoms differ, the largest is given. An NQR line leaves out the hyperfine field of that order, which would split it.", "The remaining notes are on the crystal's structure and ground state.", "In our tests on five chlorides and bromides, the gap in r²SCAN with a U was up to 1.5 eV too narrow. We have tested no fluoride, whose gap may be several eV too narrow.", "r²SCAN+U+rVV10 can choose the wrong magnetic order, or give one to a crystal that really has none."], "caution": "The crystal's structure or ground state is in some doubt; see the notes after the results.", "structure": {"cell": {"a": 7.435, "b": 7.384, "c": 5.464}, "sites": [["Mn", "4d", 0.2407, 0.0893, 0.25], ["F", "4c", 0.1488, 0.25, 0], ["F", "4d", 0.0202, 0.0236, 0.25], ["F", "4d", 0.4191, 0.2348, 0.25], ["F", "8e", 0.3137, 0.5529, 0.5268]], "relaxed_in": "r²SCAN+U+rVV10 (U = 1.7 eV on Mn)", "starting_structure": "a guess, made by putting other elements into another crystal's structure, and relaxing or resizing it with learned potentials"}, "values": {"sites": {"Mn": {"Vzz_1e21_V_per_m2": 6.64, "asymmetry": 0.66, "Vzz_axis": "at 46° to its shortest bond (to F)", "isotope": "55Mn", "quadrupole_coupling_size_MHz": 53.0, "highest_NQR_line_MHz": 14.8}, "F1": {"Vzz_1e21_V_per_m2": 16.2, "asymmetry": 0.25}, "F2": {"Vzz_1e21_V_per_m2": 17.6, "asymmetry": 0.57}, "F3": {"Vzz_1e21_V_per_m2": 17.5, "asymmetry": 0.54}, "F4": {"Vzz_1e21_V_per_m2": 16.1, "asymmetry": 0.49}}}, "ground_state": {"method": "r²SCAN+U+rVV10", "program": "dft", "energy_above_hull_meV_per_atom": 58, "magnetic_order": "ferromagnetic"}, "notes_on_the_results": {"notes": ["By Löwdin's projections, Mn's d orbitals hold 4.76 electrons, and dxy + dx²−y² − (dxz + dyz)/2 − dz² is +0.13, with z along the axis of Vzz. These counts move charge from anions to cations, so they compare only between sites with like neighbours, and to about 0.03 electron. A positive imbalance makes Vzz more positive, but uneven p orbitals, which aren't counted, often outweigh it.", "The remaining notes are on the crystal's structure and ground state.", "The electrons with a U may settle in several states, and this is the lowest that a search found in this cell."]}, "run_times": {"this_property": ["r²SCAN+U+rVV10 single point with electric field gradients (24 atoms, 128 k-points, spin-polarised): 32 s on 16 vCPUs (AMD EPYC).", "r²SCAN+U+rVV10 single point (24 atoms, 128 k-points, spin-polarised): 33 s on 16 vCPUs (AMD EPYC).", "Together these used 17 vCPU-minutes."]}}